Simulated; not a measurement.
{"formula": "ErPtSi", "space_group": "Pnma", "property": "Bader charges", "method": {"name": "r²SCAN, with Bader's analysis of the density", "program": "our DFT code", "known_error": "In our tests on ten compounds of lanthanides with 4f in the core, our DFT code's charge on the lanthanide was 0.03 to 0.08 e higher than VASP's, and no other element's differed by more."}, "notes": ["A Bader charge is not an oxidation state: in a salt it's usually smaller, and in an alloy it also counts how the atoms share the space.", "Our own script averages the atoms' charges, and gives any maximum of the density on a bond between two like atoms of a non-metal or metalloid to those atoms.", "Electrons between the atoms, as in an electride, count as an atom's unless the density has a maximum there.", "The values leave out spin–orbit coupling.", "The remaining notes are on the crystal's structure and ground state.", "A real form can lie above another if it is made at high pressure or temperature. DFT can also misrank two forms, as r²SCAN puts rutile above anatase, and hcp Co above bcc.", "Er is calculated as trivalent, with its 4f electrons held in the core, so their moment and levels are left out. Its PAW file is pslibrary's, regenerated with an added f projector that was set by agreement with VASP.", "The ground state's values with spin–orbit coupling are our DFT code's without it, plus the changes that VASP finds in r²SCAN, since our DFT code can't add it with our PAW files that hold 4f electrons in the core."], "caution": "The crystal's structure or ground state is in some doubt; see the notes after the results.", "structure": {"cell": {"a": 6.924, "b": 4.247, "c": 7.399}, "sites": [["Er", "4c", 0.0037, 0.25, 0.2014], ["Pt", "4c", 0.2995, 0.25, 0.9151], ["Si", "4c", 0.1871, 0.25, 0.5885]], "relaxed_in": "r²SCAN", "starting_structure": "a calculated one from the Materials Project"}, "values": {"mean_charges_e": {"Er": 1.69, "Pt": -1.79, "Si": 0.09}, "mean_basin_volumes_Å3": {"Er": 14.6, "Pt": 24.4, "Si": 15.4}}, "ground_state": {"method": "r²SCAN", "program": "our DFT code", "energy_above_hull_meV_per_atom": 8, "magnetic_order_without_4f_moments": "none"}, "notes_on_the_results": {"notes": ["The remaining notes are on the crystal's structure and ground state.", "The crystal lies 8 meV per atom above another structure of this formula, one built by analogy with a form of ErPdSi, in space group Pmmn."]}, "run_times": {"this_property": ["Our DFT code, r²SCAN single point with Bader charges (12 atoms, 400 k-points): 52 s on 4 vCPUs (AMD EPYC)."]}}